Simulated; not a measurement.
{"formula": "MnC6O6N2H6S2F6", "space_group": "P-1", "property": "relaxed structure and formation energy", "method": {"name": "r²SCAN+U+rVV10 (U = 1.7 eV on Mn)", "program": "dft", "known_error": "On molecular and organic crystals with hydrogen in our tests, none with a Hubbard U, it put 14 formation energies 0.1 eV per atom below their measured enthalpies, and made volumes 5% too small, on average. Its competing phases and elements may have used any of our builds. Put on one zero, their energies agreed within 0.13 meV per atom in nine of ten, but about one magnetic run in fifty ended in another state."}, "notes": ["The hull is built from a list of measured and predicted phases of these elements, in the same method. Most of those were relaxed by a learned potential and then loosely by DFT, which in a few left the potential's cell as it was.", "The energies of the metals with a U, and of O₂, F₂ and Cl₂, each have a shift that is fitted to measured formation enthalpies.", "In our tests on fluorides of Cr and Co, the method favoured the metal's higher valence by about 0.2 eV per metal atom, which bears on the energy above the hull.", "The formation energy leaves out zero-point energy, which matters with so much hydrogen.", "An organic compound can lie far above the hull and still keep, since its bonds change only over high barriers.", "A label such as C1 counts that element's sites, in the structure's order.", "Our list of phases has no other structure of this formula, so none was compared.", "In our tests on oxides of divalent Mn or Ni, the gap in r²SCAN with a U was mostly too narrow, by up to 1.8 eV.", "r²SCAN+U+rVV10 can choose the wrong magnetic order, or give one to a crystal that really has none."], "caution": "Some of these results are doubtful; see the notes after them.", "values": {"formation_energy_eV_per_atom": -0.99, "energy_above_hull_meV_per_atom": 286, "band_gap_eV": 4.59, "gap_is_direct": false, "least_direct_gap_eV": 5.1, "density_g_per_cm3": 2.14, "volume_Å3_per_atom": 11.65, "magnetic_order": "ferromagnetic", "kind_of_order_is_decided_in_this_method": false, "net_moment_μB_per_formula_unit": 5.0, "dimensions_of_bonding": 1, "is_polar": false, "nearest_neighbours_Å": {"C–H": 1.09, "C–N": 1.15, "C–F": 1.33, "O–S": 1.44, "Mn–O": 2.17}, "neighbours": {"Mn": "4 O (2 at 2.17 and 2 at 2.18 Å) and 2 N at 2.19 Å [MnO₄N₂ octahedron]", "C1": "1 N at 1.15 Å and 1 C at 1.43 Å (N–C–C 178°)", "C2": "3 H at 1.09 Å and 1 C at 1.43 Å", "C3": "3 F (1 at 1.33 and 2 at 1.34 Å) and 1 S at 1.84 Å", "O1 and O3": "1 S at 1.46 Å and 1 Mn at 2.17 to 2.18 Å (S–O–Mn 135 to 137°)", "O2": "1 S at 1.44 Å", "N": "1 C at 1.15 Å and 1 Mn at 2.19 Å (C–N–Mn 145°)", "H1, H2 and H3": "1 C at 1.09 Å", "S": "3 O (1 at 1.44 and 2 at 1.46 Å) and 1 C at 1.84 Å", "F1, F2 and F3": "1 C at 1.33 to 1.34 Å"}, "lowest_mixture_of_other_formulas": [{"formula": "NH4(HF)3F", "space_group": "R3c", "share_of_atoms": 0.355, "formation_energy_eV_per_atom": -1.356, "structure_is_from": "the Materials Project"}, {"formula": "CO2", "space_group": "Pa-3", "share_of_atoms": 0.31, "formation_energy_eV_per_atom": -1.419, "structure_is_from": "the Materials Project"}, {"formula": "MnF2", "space_group": "Pbcn", "share_of_atoms": 0.103, "formation_energy_eV_per_atom": -2.944, "structure_is_from": "the Materials Project"}, {"formula": "C", "share_of_atoms": 0.099}, {"formula": "S", "share_of_atoms": 0.069}, {"formula": "N2", "share_of_atoms": 0.039}, {"formula": "CF4", "space_group": "C2/c", "share_of_atoms": 0.025, "formation_energy_eV_per_atom": -2.013, "structure_is_from": "the Materials Project"}], "energy_above_that_mixture_meV_per_atom": 286}, "measured": ["Measured at 110 K: a = 5.138 Å, b = 8.119 Å, c = 9.753 Å, α = 73.13°, β = 76.89° and γ = 76.02° (Lutz et al., Acta Crystallographica C, 2009; COD 2017470). The relaxed volume is 9.3% smaller. In the measured cell, the relaxed fractional coordinates put the farthest atom 0.68 Å from its measured place.", "Measured: volume 12.84 Å³/atom (110 K, diffraction)."], "structure": {"cell": {"a": 5.145, "b": 8.052, "c": 8.823, "alpha": 77.67, "beta": 75.42, "gamma": 75.4}, "sites": [["Mn", "1a", 0, 0, 0], ["C", "2i", 0.0794, 0.2991, 0.1617], ["C", "2i", 0.2306, 0.4123, 0.1906], ["C", "2i", 0.4168, 0.7813, 0.4259], ["O", "2i", 0.2153, 0.8246, 0.1738], ["O", "2i", 0.3384, 0.3712, 0.8206], ["O", "2i", 0.3844, 0.0547, 0.8488], ["N", "2i", 0.0358, 0.7924, 0.8665], ["H", "2i", 0.1272, 0.4651, 0.2993], ["H", "2i", 0.2414, 0.5197, 0.0921], ["H", "2i", 0.4376, 0.3401, 0.2001], ["S", "2i", 0.4883, 0.7941, 0.2088], ["F", "2i", 0.2755, 0.932, 0.4694], ["F", "2i", 0.2726, 0.6584, 0.4963], ["F", "2i", 0.3458, 0.2608, 0.5255]], "relaxed_in": "r²SCAN+U+rVV10 (U = 1.7 eV on Mn)", "before_relaxation": {"source": "a measured one from the Crystallography Open Database", "space_group": "P-1", "cell": {"a": 5.138, "b": 8.119, "c": 9.753, "alpha": 73.13, "beta": 76.89, "gamma": 76.02}, "sites": [["Mn", "1a", 0, 0, 0], ["C", "2i", 0.1011, 0.2842, 0.1514], ["C", "2i", 0.2422, 0.3829, 0.2033], ["C", "2i", 0.3878, 0.7871, 0.3967], ["O", "2i", 0.2415, 0.8136, 0.154], ["O", "2i", 0.3342, 0.382, 0.7946], ["O", "2i", 0.3683, 0.0637, 0.8525], ["N", "2i", 0.002, 0.7952, 0.8916], ["H", "2i", 0.173, 0.38, 0.297], ["H", "2i", 0.229, 0.498, 0.143], ["H", "2i", 0.418, 0.329, 0.202], ["S", "2i", 0.4968, 0.7859, 0.2054], ["F", "2i", 0.2338, 0.9397, 0.4106], ["F", "2i", 0.2474, 0.6607, 0.4654], ["F", "2i", 0.3972, 0.24, 0.5406]]}}, "notes_on_the_results": {"notes": ["DFT reaches this structure both by itself and after a learned potential has taken the relaxation's first steps. No distortion of lower symmetry was looked for, except any that an order of spins or orbitals brings, so the crystal may be unstable against one.", "Another state ties with parallel spins, which are shown by convention.", "The lowest orders that were compared lie within 1 meV per magnetic atom of each other, so in this method the crystal would order only below about 10 K, if at all, unless other pairs of spins couple more strongly.", "The crystal's relaxation moved far from the starting structure.", "Its volume ends 9% smaller and its cell's c ends 10% shorter than in the measured structure from which it began. The calculation leaves out thermal and zero-point expansion.", "Through its 4 O and 2 N, Mn shares corners with 4 S. Through its 3 O, S shares corners with 2 Mn. That count leaves out C and F.", "The strongest bonds, judged by their lengths, form chains, and the shortest contact between those is H–F at 2.60 Å. Between atoms other than H it is F–F at 2.73 Å.", "The formation energy is relative to Mn's fitted energy, graphite, O₂'s fitted energy, N₂ molecules, H₂ molecules, orthorhombic S₈ and F₂'s fitted energy.", "The MnF₂ in the mixture lies 3 meV per atom below its usual form, which is in space group P4_2/mnm (COD 9007535).", "The magnetic order is undecided, since the lowest states are too close to rank with confidence.", "The gap depends on the order: in r²SCAN+U+rVV10 and on the same k-points, another state, with opposed spins and no net moment, has a gap that is 0.16 eV wider.", "Occupations of the d shells' natural orbitals, out of 1 for each spin, with U = 1.7 eV on Mn: Mn, majority 1.00 × 2, 0.99 × 2, 0.98 and minority 0.09, 0.07, 0.02 × 3.", "The band gap runs from the top of the valence bands at the zone-boundary point k = (0.5, 0.5, 0.5) in the majority spin to the bottom of the conduction bands at the zone-boundary point k = (0.5, 0.5, 0.5) in the other. The least direct gap within one spin lies at the zone-boundary point k = (0.5, 0.5, 0). Here k is in the reciprocal axes of the conventional cell."]}, "run_times": {"relaxation_and_ground_state": ["The learned potential PET-OMat, first guess at the structure, which DFT may not use (29 atoms): 22 s on 4 vCPUs (Intel Xeon).", "r²SCAN+U+rVV10 single point, 18 runs (spin-polarised): from 9 s (29 atoms, 30 k-points) to 30 s (58 atoms, 48 k-points, light settings) on 16 vCPUs (AMD EPYC), summing to 4.6 min.", "r²SCAN+U+rVV10 relaxation, 8 runs (spin-polarised): from 11 s (29 atoms, 24 k-points, 2 steps) to 73 s (58 atoms, 18 k-points, 15 steps) on 16 vCPUs (AMD EPYC), summing to 4.9 min.", "r²SCAN+U+rVV10 single point with band energies, 2 runs (29 atoms, 120 k-points, spin-polarised): 35 s (bands at 55 k-points) and 50 s (bands at 115 k-points) on 16 vCPUs (AMD EPYC).", "Together these used 2.9 vCPU-hours."]}}